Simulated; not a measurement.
{"formula": "Li10N3Br", "space_group": "P-6m2", "property": "large polarons", "method": {"name": "r²SCAN, by Fröhlich's model and Feynman's solution of it, from the band masses, the Born charges and the vibrations at Γ", "program": "dft", "known_error": "In our tests on six simple semiconductors and halides, the electrons' coupling lay within 20% of the value that follows from measurements in five (listed by Devreese, arXiv:cond-mat/0004497) and was half of it in CuCl (whose measured phonon we took from memory), and holes, edges of d or f bands and compounds of Pb, Bi or Po weren't tested."}, "notes": ["The remaining notes are on the crystal's structure and ground state.", "The gap in r²SCAN is typically 20 to 30% too narrow, by our tests."], "values": {"electron_frohlich_coupling": null, "electron_polaron_binding_meV": null, "electron_polaron_mass_m_e": null, "hole_frohlich_coupling": null, "hole_polaron_binding_meV": null, "hole_polaron_mass_m_e": null, "mean_longitudinal_polar_phonon_meV": null}, "structure": {"cell": {"a": 7.363, "c": 3.846}, "sites": [["Li", "1a", 0, 0, 0], ["Li", "3j", 0.1653, 0.8347, 0], ["Li", "3j", 0.5547, 0.4453, 0], ["Li", "3k", 0.8415, 0.1585, 0.5], ["N", "3j", 0.8419, 0.1581, 0], ["Br", "1d", "1/3", "2/3", 0.5]], "relaxed_in": "r²SCAN", "starting_structure": "a calculated one from the Materials Project"}, "ground_state": {"method": "r²SCAN", "program": "dft", "energy_above_hull_meV_per_atom": 0, "magnetic_order": "none"}, "notes_on_the_results": {"notes": ["A vibration at Γ is too near zero to tell whether the crystal would distort. It lies at 18i cm⁻¹, and its kinetic energy is 58% Br, 29% Li and 13% N. The model can't be solved with that vibration. ε∞, which doesn't depend on the vibrations, is 4.48."]}, "run_times": {"this_property": ["r²SCAN DFPT Γ-point phonons, permittivity and Born charges with their ground state (14 atoms, 112 k-points, further k-points of its own for the field's response): 23 s on 16 vCPUs (AMD EPYC).", "r²SCAN single point with band energies, 6 runs (14 atoms, 54 k-points): from 6 s (bands at 1 k-point) to 14 s (bands at 57 k-points) on 4 vCPUs (AMD EPYC), summing to 54 s.", "Together these used 9.7 vCPU-minutes."]}}